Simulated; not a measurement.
{"formula": "Sc2Rh5ZnSi2", "space_group": "P4/mbm", "property": "electric field gradients and quadrupole couplings", "method": {"name": "r²SCAN", "program": "dft", "known_error": "In our tests on 74 crystals, 83 quadrupole couplings of various elements lay typically 10% from the measured ones, and within 25% four times in five, though small ones can be far off."}, "notes": ["The gradients are for atoms at rest. Vzz is the tensor's principal value of largest size. A coupling is the size of eQVzz/h, for the isotope's tabulated quadrupole moment Q (Stone, IAEA, INDC(NDS)-0833, 2021). A site's number counts its element's sites in the structure's order."], "caution": "Some of these results are doubtful; see the notes after them.", "values": {"sites": {"Sc": {"Vzz_1e21_V_per_m2": -2.43, "asymmetry": 0.15, "Vzz_axis": "at right angles to c (towards a neighbouring Si)", "isotope": "45Sc", "quadrupole_coupling_size_MHz": 12.9, "highest_NQR_line_MHz": 2.77}, "Rh1": {"Vzz_1e21_V_per_m2": 4.82, "asymmetry": 0.81}, "Rh2": {"Vzz_1e21_V_per_m2": 5.12, "asymmetry": 0.3}, "Zn": {"Vzz_1e21_V_per_m2": 0.74, "asymmetry": 0.0, "isotope": "67Zn", "quadrupole_coupling_size_MHz": 2.18, "highest_NQR_line_MHz": 0.654}, "Si": {"Vzz_1e21_V_per_m2": -1.66, "asymmetry": 0.3}}}, "structure": {"cell": {"a": 9.42, "c": 3.352}, "sites": [["Sc", "4g", 0.1722, 0.6722, 0], ["Rh", "2c", 0, 0.5, 0.5], ["Rh", "8j", 0.0705, 0.2073, 0.5], ["Zn", "2a", 0, 0, 0], ["Si", "4g", 0.3719, 0.8719, 0]], "relaxed_in": "r²SCAN", "starting_structure": "a calculated one from the Alexandria database"}, "ground_state": {"method": "r²SCAN", "program": "dft", "energy_above_hull_meV_per_atom": 0, "magnetic_order": "none"}, "notes_on_the_results": {"notes": ["Among the atoms of Sc, Vzz lies along 2 different directions.", "At Rh1, Rh2, Zn and Si, a coarser mesh of k-points may change the gradient by up to a quarter, or by 0.04 × 10²¹ V/m² where it is small.", "Where the asymmetry is near 1, Vzz's sign and axis say little."]}, "run_times": {"this_property": ["r²SCAN single point with electric field gradients, 2 runs (20 atoms): 15 s (288 k-points) and 26 s (640 k-points) on 16 vCPUs (AMD EPYC)."]}}